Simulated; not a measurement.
{"formula": "CuAl", "space_group": "P2_1/m", "property": "plasma frequency and Fermi velocity", "method": {"name": "r²SCAN", "program": "The DFT code and BoltzTraP2 26.3.1", "known_error": "In our tests on 28 metals, its plasma frequencies missed the measured ones by 13% in the median and were mostly too high, most of all in the magnets Fe and FeSn, at 1.7 and 2.6 times the measured."}, "notes": ["BoltzTraP2 interpolated the bands from 3828 irreducible k-points. The sums over the Fermi surface are at 300 K, without spin–orbit coupling. The plasma frequency is Drude's, unscreened. All electrons are taken to have one mean free path λ, which isn't calculated. Correlations that make electrons heavier are left out."], "caution": "The crystal's structure or ground state is in some doubt; see the notes after the results.", "values": {"plasma_frequency_eV": 6.08, "rms_fermi_velocity_1e5_m_per_s": 9.56, "resistivity_times_mean_free_path_1e-16_ohm_m2": 13.5, "lowest_plasma_frequency_eV": 5.56, "highest_plasma_frequency_eV": 6.37, "resistivity_times_mean_free_path_along_best_axis_1e-16_ohm_m2": 12.7, "resistivity_times_mean_free_path_along_worst_axis_1e-16_ohm_m2": 15.3}, "structure": {"cell": {"a": 6.059, "b": 2.87, "c": 6.268, "beta": 96.06}, "sites": [["Cu", "2e", 0.1726, 0.25, 0.0291], ["Cu", "2e", 0.3191, 0.25, 0.4486], ["Al", "2e", 0.5101, 0.25, 0.8168], ["Al", "2e", 0.9071, 0.25, 0.3148]], "relaxed_in": "r²SCAN", "starting_structure": "a calculated one from the Alexandria database"}, "ground_state": {"method": "r²SCAN", "program": "dft", "energy_above_hull_meV_per_atom": 73, "magnetic_order": "none"}, "notes_on_the_results": {"notes": ["The plasma frequency is 6.37 eV at 2° from c, 6.29 along b and 5.56 at 2° from the normal to the bc plane, with a root mean square of 6.08. On their own k-mesh, these sums have 0.21 states per eV and atom at the Fermi level.", "The resistivity times λ is 12.7 × 10⁻¹⁶ Ω m² along c, 12.7 along b and 15.3 normal to the bc plane, with a harmonic mean of 13.5.", "The remaining notes are on the crystal's structure and ground state.", "The crystal lies 73 meV per atom above another structure of this formula, a measured one (COD 9017528) in space group C2/m."]}, "run_times": {"this_property": ["r²SCAN single point with band energies, 9 runs (8 atoms, 400 k-points): from 7 s (bands at 513 k-points) to 17 s (bands at 1,276 k-points) on 16 vCPUs (AMD EPYC), summing to 1.9 min.", "BoltzTraP2, band interpolation and Boltzmann transport, 3 runs (8 atoms, 5 bands): from 12 s (198 irreducible k-points) to 18 s (1,332 irreducible k-points) on 4 vCPUs (AMD EPYC), summing to 43 s.", "BoltzTraP2, band interpolation and Boltzmann transport (8 atoms, 5 bands, 3,828 irreducible k-points): 37 s on 32 vCPUs (AMD EPYC).", "Together these used 53 vCPU-minutes."]}}